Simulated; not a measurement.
{"formula": "CsCe2CuS4", "space_group": "Cmcm", "property": "band gap", "method": {"name": "HSE06, without phonons or spin–orbit coupling", "program": "dft", "known_error": "We have no test on such magnets, and in our tests on 44 magnetic insulators of 3d metals HSE06 missed the measured gap by 0.7 eV on average."}, "notes": ["The least direct gap is taken within one spin.", "Coordinates of k are in the reciprocal axes of the conventional cell.", "The remaining notes are on the crystal's structure and ground state.", "r²SCAN leaves the 4f electron of trivalent Ce at the Fermi level, which can make an insulator a metal. A partly filled 4f shell has several states in r²SCAN, and a calculation can end in one that is up to 0.1 eV per atom above the lowest.", "r²SCAN+rVV10 can choose the wrong magnetic order, or give one to a crystal that really has none."], "caution": "The crystal's structure or ground state is in some doubt; see the notes after the results.", "structure": {"cell": {"a": 4.126, "b": 14.438, "c": 14.072}, "sites": [["Cs", "4c", 0, 0.1024, 0.25], ["Ce", "8f", 0, 0.3656, 0.059], ["Cu", "4c", 0, 0.8308, 0.25], ["S", "4a", 0, 0, 0], ["S", "4c", 0, 0.4144, 0.25], ["S", "8f", 0, 0.2574, 0.6112]], "relaxed_in": "r²SCAN+rVV10", "starting_structure": "a calculated one, made by putting other elements into a structure from the Materials Project or the Crystallography Open Database and relaxing it with the learned potential PET-OMat"}, "values": {"band_gap_eV": 1.92, "gap_type": "between opposite spins", "valence_top_at": "zone-boundary point k = (0, 1, 0.5)", "conduction_bottom_at": "zone-boundary point k = (0, 1, 0)", "least_direct_gap_eV": 1.96, "least_direct_gap_at": "zone-boundary point k = (0, 1, 0)"}, "ground_state": {"method": "r²SCAN+rVV10", "program": "dft", "energy_above_hull_meV_per_atom": 0, "band_gap_eV": 0.25, "magnetic_order": "ferrimagnetic", "kind_of_order_is_decided_in_this_method": false}, "notes_on_the_results": {"notes": ["The valence top is in the minority spin, and the conduction bottom in the other.", "At their nearest, the two edges' k-points lie 0.22 Å⁻¹ apart.", "The remaining notes are on the crystal's structure and ground state.", "The magnetic order is undecided, since the lowest states are too close to rank with confidence.", "The gap depends on the order: in r²SCAN+rVV10 and on the same k-points, another state, with opposed spins and no net moment, has a gap that is 0.10 eV wider."]}, "run_times": {"this_property": ["HSE06 single point with band energies (16 atoms, 20 k-points, bands at 5 k-points, spin-polarised): 26 min on 16 vCPUs (Intel Xeon)."]}}